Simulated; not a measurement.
{"formula": "Bi2Ir2O7", "space_group": "Fd-3m", "property": "band gap", "method": {"name": "HSE06, without phonons or spin–orbit coupling, but for the values that name the coupling", "program": "dft", "known_error": "In our tests HSE06 closed several narrow gaps, of up to 0.3 eV, and an optical one of 0.75 eV. A zero can also be false where the real crystal has a lower symmetry."}, "notes": ["The calculation keeps the crystal's symmetry, so it could miss a gap that needs orbitals or charges to order, or atoms to pair."], "values": {"band_gap_eV": 0.0, "band_gap_with_spin_orbit_eV": 0.0}, "measured": ["Measured: band gap 0 eV (a metal, no gap)."], "structure": {"origin_choice": 2, "cell": {"a": 10.334}, "sites": [["Bi", "16c", 0, 0, 0], ["Ir", "16d", 0.5, 0.5, 0.5], ["O", "8a", 0.125, 0.125, 0.125], ["O", "48f", 0.4191, 0.125, 0.125]], "relaxed_in": "r²SCAN", "starting_structure": "a calculated one from the Materials Project"}, "ground_state": {"method": "r²SCAN", "program": "dft", "energy_above_hull_meV_per_atom": 0, "band_gap_eV": 0.0, "band_gap_with_spin_orbit_eV": 0.0, "magnetic_order": "none"}, "notes_on_the_results": {"notes": ["When HSE06 is made self-consistent with spin–orbit coupling, there is still no gap."]}, "run_times": {"this_property": ["HSE06 single point with band energies (22 atoms, 4×4×4 k-mesh, bands at 5 k-points): 2.2 min on 16 vCPUs (AMD EPYC).", "HSE06 single point (22 atoms, 4×4×4 k-mesh): 23 s on 16 vCPUs (AMD EPYC).", "r²SCAN+SOC single point with band energies (22 atoms, 5×5×5 k-mesh, with a search for the band edges): 18 min on 16 vCPUs (Intel Xeon).", "HSE06+SOC single point with band energies (22 atoms, 4×4×4 k-mesh, bands at 2 k-points): 3.8 min on 32 vCPUs (AMD EPYC).", "Together these used 7.6 vCPU-hours."]}}